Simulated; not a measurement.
{"formula": "Y3Al5O12", "space_group": "Ia-3d", "property": "the elastic constants, and the bulk, shear and Young's moduli", "method": {"name": "small strains, starting from the crystal as relaxed in SCAN", "program": "VASP 6.6.1", "run_in": "SCAN", "as_run": ["VASP strained the relaxed crystal, in SCAN."], "in_general": "The cell is strained slightly along each independent direction, its atoms are relaxed, and the elastic constants are read from the stresses, in the ground state's own method and magnetic order. The moduli are Hill's means for a dense polycrystal at 0 K. They say how a perfect crystal gives at first, and nothing of when it yields or breaks. Our DFT code, VASP or ABINIT gives the forces and stresses, and our own scripts fit the constants to them. Outside our DFT code they also relax the atoms, and they correct VASP's stress for its cutoff."}, "notes": ["VASP strained the relaxed crystal, in SCAN."], "structure": {"cell": {"a": 11.99}, "sites": [["Y", "24c", 0.125, 0, 0.25], ["Al", "16a", 0, 0, 0], ["Al", "24d", 0.375, 0, 0.25], ["O", "96h", 0.0308, 0.0503, 0.6488]], "relaxed_in": "SCAN", "starting_structure": "a measured one from the Crystallography Open Database"}, "values": {"bulk_modulus_in_GPa": 189, "shear_modulus_in_GPa": 114, "Young's_modulus_in_GPa": 286}, "notes_on_the_results": {"notes": ["Elastic constants in GPa (atoms relaxed under strains of about 1%): C₁₁ = 340, C₁₂ = 113, C₄₄ = 115.", "A polycrystal, by Hill's mean: bulk modulus 189 GPa, shear modulus 114 GPa, Young's modulus 286 GPa, Poisson's ratio 0.25."]}, "run_times": {"this_calculation": ["The learned potential PET-OMat, finite-difference Hessian to precondition DFT's relaxation, 2 runs (80 atoms): 21 to 23 s each on 4 vCPUs (Intel Xeon).", "VASP, SCAN relaxation in a fixed cell for the elastic constants, 2 runs (80 atoms, 3×3×3 k-mesh, 3 steps): 22 to 49 min each on 32 vCPUs.", "Together these used 38 vCPU-hours."]}}